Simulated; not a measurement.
{"formula": "TiAuGaAl", "space_group": "Pmmm", "property": "orbital make-up of the electronic states", "method": {"name": "r²SCAN, with Löwdin's projections of the states", "program": "our DFT code", "known_error": "In our tests on 61 crystals, our DFT code and VASP agreed within 0.05 eV on a centre and 1 point on a share nine times in ten, but another choice of orbitals often changes a share by 10 to 60% of itself, and typically moves a centre by 0.1 eV, or by 0.3 for an early metal's d and 0.7 for a metal's p."}, "notes": ["Our DFT code projects the states on free atoms' orbitals, made orthogonal by Löwdin's method, and our own script averages over energy, so counts and shares are approximate.", "A shell's centre is the mean energy of the middle 80% of its filled states, over all its element's atoms, and its marks are the means around their 10% and 90% points. Its count includes its share of the bonds, so a formally empty shell has one too.", "Energies are from the Fermi level, and states are counted down to −12 eV, or −17 for Ti 3d, Ga 4s, Ga 4p and Al 3p. A shell may have gaps between its marks, so its centre is a mean and needn't be a level. Weight in a distant band can pull a mark far out, and the centre too.", "Densities of states are of both spins, and are converged to about 5%, except beside narrow peaks and in dips. Those at the Fermi level are averaged over about 0.1 eV, so beside a steep edge they take in its tail.", "The rest of the states lies in shells that aren't named, such as most elements' outer s, or in no orbital, as between the atoms. Most metals' empty p shells aren't projected on, so their neighbours' counts and shares take in part of that weight.", "These states are calculated without spin–orbit coupling, which would split Au 5d."], "values": {"filled_shells": {"Ti 3d": {"electrons_per_atom": 3.1, "centre_eV": -1.74, "lower_mark_eV": -5.7, "upper_mark_eV": -0.2}, "Au 5d": {"electrons_per_atom": 9.5, "centre_eV": -5.64, "lower_mark_eV": -6.8, "upper_mark_eV": -3.6}, "Ga 4s": {"electrons_per_atom": 1.1, "centre_eV": -7.02, "lower_mark_eV": -9.9, "upper_mark_eV": -2.3}, "Ga 4p": {"electrons_per_atom": 2.4, "centre_eV": -3.86, "lower_mark_eV": -7.9, "upper_mark_eV": -1.0}, "Al 3p": {"electrons_per_atom": 2.3, "centre_eV": -4.16, "lower_mark_eV": -8.6, "upper_mark_eV": -0.9}}, "states_at_the_fermi_level_per_eV_per_atom": 0.48, "mean_states_per_eV_per_atom_in_ranges_from_the_fermi_level": {"−1.5 to 0 eV": 0.53, "−0.3 to 0 eV": 0.49, "0 to 0.3 eV": 0.43, "0 to 1.5 eV": 0.59}, "shares_at_the_fermi_level_percent": {"Ti 3d": 65, "Au 5d": 9, "Al 3p": 8, "Ga 4p": 8, "Ga 4s": 2, "the rest": 7}, "states_at_the_fermi_level_per_eV_per_atom_of_its_element": {"Ti 3d": 1.27, "Au 5d": 0.18, "Ga 4s": 0.032, "Ga 4p": 0.16, "Al 3p": 0.16}}, "structure": {"cell": {"a": 3.851, "b": 3.96, "c": 4.135}, "sites": [["Ti", "1a", 0, 0, 0], ["Au", "1g", 0, 0.5, 0.5], ["Ga", "1f", 0.5, 0.5, 0], ["Al", "1d", 0.5, 0, 0.5]], "relaxed_in": "r²SCAN", "starting_structure": "a calculated one from the Alexandria database"}, "ground_state": {"method": "r²SCAN", "program": "our DFT code", "energy_above_hull_meV_per_atom": 19, "magnetic_order": "none"}, "notes_on_the_results": {"notes": ["Within 1.5 eV of the Fermi level the density of states, per eV and atom and averaged over about 0.1 eV, is highest (0.95) at +1.25 eV. Within 1.5 eV of the Fermi level it is lowest (0.28) at +0.70 eV."]}, "run_times": {"this_property": ["Our DFT code, r²SCAN single point with density of states (4 atoms, 9×9×9 k-mesh, 4,624-point k-mesh for the density of states): 30 s on 4 vCPUs (AMD EPYC)."]}}